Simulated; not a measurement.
{"formula": "Ti2Pt2GaAl", "space_group": "P-6m2", "property": "magnetic ordering temperature, exchange couplings and magnons", "method": {"name": "r²SCAN linear response, with a classical Monte Carlo", "program": "The DFT code and UppASD 6.0.2"}, "notes": ["The spins are turned slightly, with all the electrons free to relax, and the energy is mapped on E = −Σ J e·e over pairs of unit vectors, so a positive J favours parallel spins.", "The model leaves out anisotropy, which can hold a collinear order against a small gain.", "The Curie–Weiss temperature is much rougher than an ordering temperature, and can have the wrong sign where couplings compete.", "A coupling's neighbours are the number of such pairs that an atom of its first site has, on average.", "The values leave out spin–orbit coupling.", "The remaining notes are on the crystal's structure and ground state.", "r²SCAN can give a metal moments that are too large, or that the real one lacks, and can choose the wrong order."], "caution": "Some of these results are doubtful; see the notes after them.", "structure": {"cell": {"a": 4.38, "c": 5.526}, "sites": [["Ti", "2g", 0, 0, 0.2562], ["Pt", "1c", "1/3", "2/3", 0], ["Pt", "1f", "2/3", "1/3", 0.5], ["Ga", "1d", "1/3", "2/3", 0.5], ["Al", "1e", "2/3", "1/3", 0]], "relaxed_in": "r²SCAN", "starting_structure": "a calculated one from the Open Quantum Materials Database"}, "values": {"neel_temperature_K": null, "mean_field_temperature_K": null, "curie_weiss_temperature_K": 16, "model_keeps_the_order": false, "magnon_bandwidth_meV": null, "mean_spins_with_what_they_induce_μB": {"Ti": 0.56}, "chief_couplings": [{"pair": "Ti–Ti", "distance_Å": 2.69, "neighbours": 1, "spins": "parallel", "J_meV": 15.5}, {"pair": "Ti–Ti", "distance_Å": 2.83, "neighbours": 1, "spins": "opposed", "J_meV": 6.6}, {"pair": "Ti–Ti", "distance_Å": 5.14, "neighbours": 6, "spins": "parallel", "J_meV": -0.12}, {"pair": "Ti–Ti", "distance_Å": 5.53, "neighbours": 2, "spins": "opposed", "J_meV": -10.1}, {"pair": "Ti–Ti", "distance_Å": 7.05, "neighbours": 12, "spins": "opposed", "J_meV": 0.23}, {"pair": "Ti–Ti", "distance_Å": 7.59, "neighbours": 6, "spins": "parallel", "J_meV": -0.26}, {"pair": "Ti–Ti", "distance_Å": 13.75, "neighbours": 1, "spins": "parallel", "J_meV": 3.4}]}, "ground_state": {"method": "r²SCAN", "program": "dft", "energy_above_hull_meV_per_atom": 13, "magnetic_order": "antiferromagnetic"}, "notes_on_the_results": {"notes": ["In this calculation it is a metal.", "All of one atom's couplings add up to: Ti +29.6 meV. In such a sum each counts as positive where it favours this order. The model fades them out between 12 and 24 Å, and each sum is of the faded ones, though the chief couplings are given whole. In the model, parallel spins lie 13 meV per spin above this order, with the structure held.", "Cooled in UppASD, the model ends in a spiral or canted state, 2.0 meV per spin below this order. That gain is 11.7% of the cooled state's energy. In that state the Ti–Ti pairs at 2.69 Å that are parallel in this order have a mean cosine of +0.62, and the Ti–Ti pairs at 2.83 Å that are opposed in this order have a mean cosine of +0.12.", "In a classical Monte Carlo (UppASD) the cooled state orders at 53 K, against 127 K in mean field. Since that state isn't the collinear order that was calculated, neither of its temperatures is given as a value. Couplings from small turns may not hold so far from the calculated order, so they suggest only that turning some spins would lower it. Moments this small change their size as they turn, which the model leaves out, so the temperatures may be wrong by a factor of two or more.", "The response is on a k-mesh of 605 points, with a smearing of 0.1 eV.", "A metal's distant couplings converge slowly. In our test on 142 metals of up to 16 atoms, by the force theorem, a k-mesh 1.5 times as fine, with the couplings faded out by 36 Å, changed the mean-field temperature by a median 1%. It changed those stiffnesses and magnon speeds that we would give as values by a median 3%, and one in ten by over 14%, and it reversed the order's stability against small turns in 9 of the metals."]}, "run_times": {"this_property": ["r²SCAN single point (12 atoms, 108 k-points, spin-polarised, light settings): 16 s on 4 vCPUs (AMD EPYC).", "r²SCAN single point with exchange couplings (12 atoms, 605 k-points, spin-polarised): 9.7 min on 16 vCPUs (Intel Xeon).", "UppASD, classical Heisenberg Monte Carlo temperature scan with the model's ground state (4 spins and 2,528 couplings per cell, supercells of some thousands of spins): 6.3 min on 4 vCPUs (AMD EPYC).", "Together these used 3.0 vCPU-hours."]}}